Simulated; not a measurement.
{"material": "amorphous Zr₆₁Y₃₉", "nominal_atomic_percent": {"Y": 39.0, "Zr": 61.0}, "how_its_cells_were_made": "The learned potential PET-MAD-S 1.6 cooled 6 melts of about 100 atoms (starting temperature 1800 to 2000 K) at 14 to 44 K/ps, with its pressure corrected to DFT's, to 45% of their starting temperature, and then to 300 K in a few ps. VASP, in r²SCAN at one k-point, without spin, then relaxed each glass's atoms and volume at 0 K. So fast a quench leaves more disorder than a real glass has, and the composition may really crystallise or unmix.", "cell": "Number 1 of 6. One cell's values scatter about the glass's.", "atoms_in_the_cell": {"Y": 38, "Zr": 60}, "structure": {"method": "A learned potential's quench, relaxed in r²SCAN by VASP.", "cubic_cell_side_angstrom": 13.819, "positions_angstrom": {"Y": [[5.69, 3.24, 10.12], [8.77, 3.48, 8.54], [10.31, 6.44, 12.65], [9.81, 7.2, 9.27], [3.21, 11.06, 12.55], [4.72, 4.94, 2.12], [9.87, 11.28, 8.57], [4.93, 8.6, 6.18], [2.91, 2.3, 8.22], [3.1, 11.08, 4.42], [6.88, 5.19, 4.45], [6.78, 12.77, 13.73], [1.0, 3.85, 3.01], [1.72, 7.69, 8.0], [3.65, 13.23, 1.77], [0.23, 13.74, 1.86], [5.97, 2.63, 6.45], [6.33, 6.0, 7.92], [9.49, 5.85, 6.27], [2.98, 7.79, 3.36], [11.3, 8.99, 0.63], [3.88, 10.8, 8.86], [11.66, 4.73, 4.24], [9.66, 7.13, 2.89], [2.04, 13.32, 9.95], [1.84, 5.81, 0.61], [6.22, 1.85, 2.69], [7.04, 6.7, 0.28], [3.0, 1.66, 4.42], [4.59, 0.44, 11.85], [8.51, 8.98, 5.94], [5.53, 13.4, 5.1], [8.01, 9.84, 0.98], [3.5, 5.13, 5.78], [9.23, 2.24, 4.78], [0.43, 11.4, 7.81], [3.25, 2.53, 0.48], [8.76, 4.08, 1.55]], "Zr": [[0.49, 4.51, 8.98], [11.68, 8.21, 5.16], [8.26, 4.26, 11.82], [2.75, 13.25, 6.88], [7.83, 1.19, 11.24], [5.26, 0.13, 8.52], [13.57, 11.42, 13.3], [9.01, 0.96, 0.25], [10.65, 1.26, 10.06], [0.45, 6.27, 5.12], [6.36, 2.77, 13.38], [10.83, 3.01, 12.82], [13.0, 10.71, 3.05], [6.98, 6.89, 10.99], [12.79, 7.32, 10.61], [6.0, 9.61, 12.12], [0.12, 4.95, 11.99], [1.79, 10.3, 1.55], [0.3, 8.32, 13.32], [12.4, 9.02, 8.18], [8.33, 13.11, 2.71], [12.65, 1.73, 4.55], [4.48, 5.44, 12.27], [9.95, 10.52, 3.41], [13.78, 2.69, 13.8], [1.39, 0.19, 12.81], [0.74, 3.3, 6.13], [3.86, 8.07, 13.79], [11.25, 13.32, 3.46], [13.79, 0.72, 7.68], [6.42, 8.02, 3.22], [11.64, 10.13, 11.37], [4.44, 7.98, 9.95], [8.89, 9.29, 11.66], [12.43, 6.11, 7.61], [10.56, 12.02, 0.76], [6.68, 11.45, 7.28], [2.5, 3.14, 11.29], [13.49, 2.02, 10.71], [2.1, 7.19, 11.31], [0.57, 9.26, 5.38], [8.69, 12.8, 5.48], [4.78, 10.2, 1.67], [6.65, 12.05, 10.25], [11.33, 2.15, 1.81], [0.51, 12.99, 4.85], [13.53, 7.75, 2.64], [7.19, 9.15, 9.15], [12.56, 12.73, 10.22], [11.87, 11.33, 5.78], [11.8, 3.06, 7.51], [9.52, 12.47, 11.64], [3.35, 5.26, 9.34], [10.96, 0.27, 6.92], [12.08, 0.29, 13.01], [12.36, 5.32, 1.05], [8.24, 0.26, 8.29], [11.43, 4.39, 10.24], [6.7, 10.79, 3.99], [0.73, 9.94, 10.62]]}}, "density": {"method": "The volume that VASP's r²SCAN gave after the learned potential's quench.", "known_error": "Against 31 measured amorphous metals it was 3% high on average, and its root-mean-square error in a change was 9%.", "g_per_cm3": 5.57}, "resistivity": {"method": "Calculated by the Kubo–Greenwood formula, in r²SCAN without spin, by our plane-wave PAW DFT code, at 500 eV on a shifted 3×3×3 mesh. The formula's delta function is broadened to a half-width of 0.1 eV at 1/e of its height. The conductivity is averaged over the axes. The structure is VASP's relaxed one, with no thermal motion, so the temperature enters only by the Fermi function. Spin–orbit coupling, localisation beyond the cell, and a real sample's impurities, voids and surfaces are left out.", "known_error": "It narrowly missed our bar on 93 measured amorphous metals with under 40% of Mn, Fe and Co. It was about 10% low on average, and the root-mean-square error of the logarithm was 26% (32% among films), against 53% for one constant. By a split made afterwards, the 71 that are based on transition metals give 21% against 28%, with 83% of clearly different pairs in the right order, where our bar is 85%. All ten that measure over 300 µΩ cm came out at 0.4 to 0.7 of that. Only one of the 93 held nitrogen, and none was a boride or phosphide of an early transition metal.", "cautions": ["Some of these results are doubtful; see the notes after them."], "at_300_k_microohm_cm": 193.0, "at_other_broadenings_microohm_cm": {"0.05 eV": 197.0, "0.2 eV": 182.0, "0.4 eV": 172.0}, "notes_on_the_results": {"cautions": ["In this cell, the program found no broadening at which the conductivity is level at 300 K.", "Among the checked alloys that were calculated at 100 to 200 µΩ cm, one constant did as well as this method (22%), so a small difference from another such alloy may not be real."]}}, "density_of_states": {"method": "Our sums over the same levels, in r²SCAN without spin, by our plane-wave PAW DFT code, each broadened by exp(−x²/s²) with s = 0.15 eV, and counting both spins.", "known_error": "It wasn't checked against measurements. A measured Sommerfeld coefficient is larger than the bare one, by the electrons' coupling to vibrations and spins.", "at_the_fermi_level_per_ev_and_atom": 1.2}, "run_times": ["r²SCAN ground state and Kubo–Greenwood sums in our DFT code (98 atoms): 550 s on 16 vCPUs (AMD EPYC)."]}